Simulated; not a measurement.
{"material": "amorphous SiO₂/largely crystalline HfO₂ with an oxide layer of 50% Dy and 50% Sm", "family": "dipole layers between amorphous silica and largely crystalline hafnia", "design": {"dopant": "Dy", "codopant": "Sm", "share": 50}, "added_cations_1e14_per_cm2": {"Dy": 3.63, "Sm": 3.63}, "method": "Learned potentials made this structure. NEP89 quenched the two films, and PET-MAD relaxed them, and then, with every mass set to 25 u, melted the middle of the stack at 5000 K, held it at 3200 K for 4.5 ps, cooled it to 1400 K in 9 ps and then to 100 K, and relaxed it. r²SCAN in our DFT code at 500 eV (PAW, Γ point, dipole correction) then relaxed it for up to 12 steps, towards 0.12 eV/Å. Atoms tagged 0 stayed where the potentials put them, and those tagged 2 moved as one body. The undoped stacks' and crystalline oxides' values were calculated beforehand in our DFT code, with the same PAW files. A threshold shift is the vacuum step of a blank, which is the same stack with a layer of HfO₂, less this stack's. The learned potential is poor for open 4f shells, so it melted Y in place of Dy, and only the DFT relaxation tells the two apart. There Dy is trivalent, with its 4f electrons held in the core, so their levels are left out of the gap. The learned potential is poor for open 4f shells, so it melted Y in place of Sm, and only the DFT relaxation tells the two apart. There Sm is trivalent, with its 4f electrons held in the core, so their levels are left out of the gap.", "check_against_measurements": "This method missed its check: for six elements, differences between mean shifts were 0.32 V off, where 0.25 was allowed and predicting no change gives 0.44. That supports a large change's direction, and not its size. The other quantities are unchecked. Measured with Dy alone, in other stacks: about −0.25 V from a 1 nm cap, of which an unknown share reached the interface (Van Elshocht et al., Journal of Vacuum Science and Technology B 27, 209, 2009). No measured shift was compared for Sm.", "limits": "There is no silicon channel, gate metal or fixed charge, and the layer was put at the interface by hand. The potentials have no explicit long-range electrostatics. PET-MAD's energies favour large dipoles more than r²SCAN's do, so it probably exaggerates differences between layers. The slab's free faces can set its gap. The melt's height is fixed by an assumed volume for each oxide, which the added thickness mostly repeats.", "note": "This is one small glass. Its step scatters from glass to glass by 0.6 to 1.2 V, depending on the layer, so only the mean of many is a prediction. A state's shares are as our DFT code divides it among the atoms, and another division would give other shares.", "caution": "Some of these results are doubtful; see the notes after them.", "zero_of_the_shifts": "The blank only adds HfO₂ to HfO₂, which should shift nothing, yet its vacuum step lies 0.26 ± 0.05 V from that of the stack with no layer, for an unknown cause. So the zero of these shifts is unsure by about that much, and those from the blank were mostly more negative than the measured ones.", "threshold_shift_of_all_cells_V": {"mean": -0.524, "standard_error": 0.077, "cells": 128, "mean_from_the_stack_with_no_layer": -0.259}, "r2SCAN": {"vacuum_step_hafnia_less_silica_eV": -0.925, "slab_gap_eV": 4.398, "highest_filled_state_shares": {"O": 0.95, "Si": 0.01, "Hf": 0.02, "Dy": 0.0, "Sm": 0.02}, "lowest_empty_state_shares": {"O": 0.44, "Si": 0.01, "Hf": 0.5, "Dy": 0.01, "Sm": 0.04}, "threshold_shift_V": -0.97, "largest_force_left_eV_per_angstrom": 0.072, "dopants": {"Dy": {"effective_coordination_number": 5.48, "oxygen_bond_angstrom": 2.26, "share_of_its_oxygens_on_Si": 0.58, "share_of_its_oxygens_on_Hf": 0.37}, "Sm": {"effective_coordination_number": 5.55, "oxygen_bond_angstrom": 2.344, "share_of_its_oxygens_on_Si": 0.43, "share_of_its_oxygens_on_Hf": 0.52}}, "Si_O_Si_bridges": 42, "oxygens_on_one_Si": 12, "O_O_bonds": 0}, "structure_from_the_learned_potentials": {"cell_angstrom": [10.5, 10.5, 29.0], "elements": "O O O O Si Si O Si Si Si Si O O Si O O O O Si O O O Si O O O Si Si O Si Si Si Si O O O O Si O O O Si O Si O O O O Si O O O O O O Si Si O Si O O O O O Si O O O O Si O O Hf O O O O O O O O O O O O O O Hf O Hf O Hf O O Hf O O O O O Hf Hf O Hf O O O O O Hf O Hf Hf Hf O Hf O Hf O Hf O O O O O O Hf Hf Hf O Hf O O O Hf Hf Hf O O O O Hf Hf O O O Dy O O O O O O O Dy O O Sm Dy Sm Dy Sm O Sm", "tags": "11100110101111110100100100100100010101110111101110000011010011101010010111211112112221122211221212112121222222211222121212121112221211212112111211111111111111111111", "positions_angstrom": [[1.518, 5.113, 11.136], [4.856, 7.466, 14.406], [0.062, 3.692, 12.86], [1.158, 9.436, 7.145], [10.282, 9.322, 7.952], [7.516, 4.962, 11.383], [3.16, 0.779, 12.845], [3.871, 9.848, 6.46], [9.431, 2.887, 13.676], [7.702, 5.45, 6.411], [3.749, 0.215, 9.359], [4.417, 6.966, 10.904], [2.134, 8.271, 10.472], [9.412, 6.909, 12.91], [7.56, 0.125, 14.337], [7.987, 2.417, 12.988], [6.388, 6.367, 6.212], [10.214, 7.944, 11.812], [8.786, 3.986, 8.804], [4.925, 8.612, 6.29], [10.339, 4.247, 9.148], [4.45, 1.598, 8.781], [5.206, 7.167, 6.972], [5.72, 1.293, 12.924], [5.641, 7.363, 8.538], [8.546, 9.056, 5.372], [3.594, 8.399, 11.104], [4.771, 2.083, 7.268], [7.656, 3.997, 5.676], [1.02, 5.241, 9.59], [1.164, 9.407, 5.534], [3.706, 4.853, 7.868], [9.131, 0.048, 5.774], [4.788, 4.977, 9.112], [3.899, 6.18, 6.932], [8.026, 3.861, 10.261], [9.299, 10.493, 7.404], [3.635, 8.563, 14.287], [4.361, 2.108, 14.95], [2.028, 2.668, 11.602], [9.624, 7.906, 7.491], [0.537, 8.065, 10.399], [4.573, 9.939, 14.526], [7.3, 0.887, 12.895], [4.431, 9.624, 10.422], [0.422, 7.996, 5.125], [2.46, 0.681, 10.168], [6.81, 6.147, 10.514], [5.434, 6.336, 9.744], [3.931, 3.467, 7.036], [6.352, 2.299, 7.136], [4.395, 0.877, 6.224], [0.125, 0.099, 5.068], [2.744, 9.601, 5.275], [8.053, 0.035, 11.818], [2.031, 1.059, 11.693], [9.46, 7.758, 5.855], [8.818, 5.648, 12.088], [7.792, 2.586, 6.482], [8.871, 6.288, 5.635], [6.399, 4.564, 12.496], [3.324, 8.456, 12.683], [0.373, 6.715, 9.535], [8.246, 1.367, 5.492], [4.393, 0.948, 13.844], [8.867, 2.793, 7.693], [0.745, 0.236, 12.057], [2.251, 5.004, 8.566], [7.91, 5.144, 8.017], [1.554, 4.007, 12.332], [3.472, 9.816, 8.047], [10.432, 9.298, 9.546], [1.888, 2.453, 18.49], [0.796, 7.924, 17.96], [1.504, 9.522, 23.929], [5.732, 2.588, 19.983], [10.057, 9.385, 15.475], [1.289, 2.72, 16.448], [7.727, 2.26, 16.446], [6.746, 6.024, 23.932], [5.691, 9.37, 19.838], [3.34, 4.199, 18.018], [1.818, 7.772, 22.112], [9.561, 9.527, 23.88], [9.558, 6.031, 23.887], [8.846, 3.946, 14.75], [0.543, 9.506, 20.054], [5.599, 0.774, 23.501], [4.348, 4.281, 21.919], [8.19, 6.027, 22.41], [5.729, 6.211, 19.497], [4.518, 7.721, 19.863], [4.348, 0.774, 21.914], [7.074, 4.276, 22.116], [0.415, 7.568, 15.825], [7.073, 0.775, 22.116], [3.242, 5.942, 20.178], [4.304, 6.034, 23.877], [8.532, 5.957, 20.215], [1.626, 5.788, 16.38], [5.602, 4.276, 23.504], [4.628, 0.85, 19.755], [7.072, 7.776, 22.119], [4.703, 4.298, 19.579], [1.821, 0.774, 22.112], [9.6, 0.775, 21.926], [9.56, 2.525, 23.881], [6.747, 9.526, 23.932], [1.819, 4.278, 22.107], [2.936, 9.523, 22.396], [4.305, 9.526, 23.869], [9.851, 0.729, 19.848], [7.248, 2.521, 18.414], [0.356, 0.774, 23.507], [9.6, 4.278, 21.927], [5.598, 7.775, 23.505], [6.056, 0.815, 18.267], [0.356, 4.274, 23.508], [3.27, 7.835, 18.305], [0.354, 7.772, 23.51], [8.45, 9.628, 20.343], [1.502, 6.02, 23.93], [0.498, 2.431, 19.982], [1.503, 2.527, 23.923], [3.211, 0.74, 18.288], [3.223, 2.56, 20.157], [9.886, 4.298, 19.865], [2.939, 6.025, 22.399], [8.188, 9.526, 22.408], [4.306, 2.526, 23.868], [9.864, 7.809, 19.852], [6.747, 2.525, 23.928], [5.057, 4.712, 15.023], [3.193, 9.551, 20.291], [8.19, 2.525, 22.407], [2.015, 9.541, 18.644], [2.938, 2.527, 22.394], [6.127, 4.161, 18.028], [8.476, 2.502, 20.196], [9.601, 7.772, 21.926], [0.851, 4.313, 18.44], [1.975, 6.084, 18.447], [7.209, 9.588, 18.539], [4.348, 7.774, 21.916], [2.626, 4.51, 13.46], [8.62, 0.604, 18.231], [3.111, 3.906, 15.703], [10.037, 1.514, 14.253], [8.268, 7.877, 13.531], [0.702, 0.648, 18.113], [2.324, 8.406, 15.165], [0.042, 6.646, 14.022], [8.777, 4.159, 18.163], [8.502, 7.984, 18.488], [4.611, 5.631, 13.184], [0.555, 6.174, 19.924], [9.346, 6.439, 16.523], [6.598, 3.197, 14.834], [9.681, 9.9, 13.178], [9.781, 0.89, 16.318], [10.197, 4.484, 16.42], [7.519, 6.074, 18.101], [6.558, 8.459, 17.004], [6.715, 8.676, 14.922]]}, "structure_after_r2SCAN": {"cell_angstrom": [10.5, 10.5, 29.0], "elements": "O O O O Si Si O Si Si Si Si O O Si O O O O Si O O O Si O O O Si Si O Si Si Si Si O O O O Si O O O Si O Si O O O O Si O O O O O O Si Si O Si O O O O O Si O O O O Si O O Hf O O O O O O O O O O O O O O Hf O Hf O Hf O O Hf O O O O O Hf Hf O Hf O O O O O Hf O Hf Hf Hf O Hf O Hf O Hf O O O O O O Hf Hf Hf O Hf O O O Hf Hf Hf O O O O Hf Hf O O O Dy O O O O O O O Dy O O Sm Dy Sm Dy Sm O Sm", "tags": "11100110101111110100100100100100010101110111101110000011010011101010010111211112112221122211221212112121222222211222121212121112221211212112111211111111111111111111", "positions_angstrom": [[1.583, 5.132, 11.102], [4.971, 7.474, 14.34], [0.203, 3.728, 12.83], [1.158, 9.436, 7.145], [10.282, 9.322, 7.952], [7.593, 4.946, 11.37], [3.338, 0.803, 12.735], [3.871, 9.848, 6.46], [9.588, 2.863, 13.596], [7.702, 5.45, 6.411], [3.782, 0.207, 9.346], [4.476, 6.966, 10.902], [2.213, 8.259, 10.425], [9.559, 6.858, 12.853], [7.748, 0.166, 14.302], [8.164, 2.41, 12.871], [6.388, 6.367, 6.212], [10.329, 7.926, 11.777], [8.786, 3.986, 8.804], [4.925, 8.612, 6.29], [10.333, 4.265, 9.158], [4.45, 1.598, 8.781], [5.206, 7.167, 6.972], [5.885, 1.329, 12.952], [5.641, 7.363, 8.538], [8.546, 9.056, 5.372], [3.66, 8.402, 11.079], [4.771, 2.083, 7.268], [7.656, 3.997, 5.676], [1.029, 5.25, 9.58], [1.164, 9.407, 5.534], [3.706, 4.853, 7.868], [9.131, 0.048, 5.774], [4.802, 4.974, 9.102], [3.899, 6.18, 6.932], [8.029, 3.825, 10.248], [9.299, 10.493, 7.404], [3.76, 8.575, 14.244], [4.427, 2.1, 14.909], [2.117, 2.668, 11.553], [9.624, 7.906, 7.491], [0.617, 8.07, 10.356], [4.687, 9.953, 14.475], [7.46, 0.894, 12.845], [4.493, 9.632, 10.4], [0.422, 7.996, 5.125], [2.483, 0.668, 10.125], [6.84, 6.111, 10.509], [5.468, 6.323, 9.735], [3.931, 3.467, 7.036], [6.352, 2.299, 7.136], [4.395, 0.877, 6.224], [0.125, 0.099, 5.068], [2.744, 9.601, 5.275], [8.149, -0.024, 11.782], [2.133, 1.059, 11.658], [9.46, 7.758, 5.855], [8.934, 5.628, 11.999], [7.792, 2.586, 6.482], [8.871, 6.288, 5.635], [6.528, 4.551, 12.526], [3.397, 8.49, 12.656], [0.414, 6.73, 9.49], [8.246, 1.367, 5.492], [4.512, 0.959, 13.794], [8.867, 2.793, 7.693], [0.901, 0.176, 12.051], [2.251, 5.004, 8.566], [7.91, 5.144, 8.017], [1.684, 4.022, 12.281], [3.472, 9.816, 8.047], [10.474, 9.306, 9.54], [2.092, 2.388, 18.436], [1.013, 7.85, 17.871], [1.734, 9.458, 23.866], [5.944, 2.514, 19.938], [10.191, 9.291, 15.363], [1.45, 2.648, 16.387], [7.932, 2.185, 16.428], [6.976, 5.96, 23.868], [5.914, 9.293, 19.823], [3.521, 4.154, 17.944], [2.048, 7.708, 22.049], [9.792, 9.463, 23.816], [9.788, 5.968, 23.823], [9.014, 3.875, 14.714], [0.774, 9.43, 19.988], [5.829, 0.711, 23.437], [4.579, 4.218, 21.856], [8.421, 5.964, 22.346], [5.916, 6.114, 19.484], [4.731, 7.648, 19.801], [4.578, 0.711, 21.851], [7.304, 4.213, 22.053], [0.58, 7.502, 15.757], [7.303, 0.712, 22.052], [3.442, 5.877, 20.112], [4.534, 5.97, 23.814], [8.76, 5.917, 20.141], [1.792, 5.708, 16.294], [5.832, 4.212, 23.44], [4.839, 0.773, 19.692], [7.302, 7.712, 22.055], [4.898, 4.217, 19.52], [2.052, 0.711, 22.048], [9.831, 0.712, 21.862], [9.79, 2.462, 23.817], [6.977, 9.462, 23.868], [2.049, 4.214, 22.043], [3.166, 9.46, 22.332], [4.535, 9.463, 23.806], [10.084, 0.662, 19.797], [7.455, 2.45, 18.385], [0.586, 0.71, 23.443], [9.83, 4.214, 21.863], [5.828, 7.711, 23.441], [6.264, 0.728, 18.222], [0.587, 4.211, 23.444], [3.49, 7.754, 18.236], [0.584, 7.709, 23.447], [8.676, 9.556, 20.29], [1.733, 5.957, 23.867], [0.718, 2.37, 19.925], [1.733, 2.464, 23.86], [3.43, 0.672, 18.222], [3.441, 2.508, 20.078], [10.087, 4.24, 19.8], [3.169, 5.962, 22.335], [8.419, 9.462, 22.345], [4.536, 2.463, 23.805], [10.093, 7.74, 19.792], [6.977, 2.462, 23.864], [5.164, 4.746, 15.009], [3.413, 9.482, 20.213], [8.421, 2.462, 22.343], [2.237, 9.466, 18.572], [3.168, 2.463, 22.33], [6.281, 4.051, 17.94], [8.698, 2.449, 20.148], [9.831, 7.709, 21.862], [1.046, 4.247, 18.378], [2.189, 6.011, 18.382], [7.434, 9.523, 18.543], [4.578, 7.71, 21.853], [2.782, 4.506, 13.388], [8.816, 0.558, 18.22], [3.228, 3.91, 15.658], [10.214, 1.479, 14.104], [8.41, 7.808, 13.481], [0.928, 0.582, 18.08], [2.48, 8.4, 15.158], [0.215, 6.587, 13.934], [8.974, 4.077, 18.103], [8.784, 7.977, 18.394], [4.734, 5.628, 13.162], [0.781, 6.11, 19.851], [9.529, 6.369, 16.421], [6.718, 3.148, 14.814], [9.805, 9.849, 13.121], [9.988, 0.866, 16.244], [10.367, 4.4, 16.381], [7.67, 6.052, 17.979], [6.717, 8.327, 17.063], [6.88, 8.661, 14.923]]}, "notes_on_the_results": {"known_limit": "Where our DFT code holds a lanthanide's 4f shell in the core, it uses pslibrary's PAW files with an added f projector. That projector was set by agreement with VASP, so a repeat in VASP isn't wholly independent. "}, "run_times": ["melt and quench of 2 cells with the learned potential PET-MAD, 64 runs (164 atoms): 3,714 to 6,602 s each on 4 vCPUs (AMD EPYC).", "r²SCAN relaxation in our DFT code, 128 runs (164 atoms): 125 to 1,239 s each on 16 vCPUs (AMD EPYC, Intel Xeon).", "HSE06 single point in our DFT code, 4 runs (164 atoms): 522 to 854 s each on 16 vCPUs (AMD EPYC, Intel Xeon)."]}